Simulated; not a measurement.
{"formula": "YAlSi", "space_group": "Cmcm", "property": "orbital make-up of the electronic states", "method": {"name": "r²SCAN, with Löwdin's projections of the states", "program": "our DFT code", "known_error": "In our tests on 61 crystals, our DFT code and VASP agreed within 0.05 eV on a centre and 1 point on a share nine times in ten, but another choice of orbitals often changes a share by 10 to 60% of itself, and typically moves a centre by 0.1 eV, or by 0.3 for an early metal's d and 0.7 for a metal's p."}, "notes": ["Our DFT code projects the states on free atoms' orbitals, made orthogonal by Löwdin's method, and our own script averages over energy, so counts and shares are approximate.", "A shell's centre is the mean energy of the middle 80% of its filled states, over all its element's atoms, and its marks are the means around their 10% and 90% points. Its count includes its share of the bonds, so a formally empty shell has one too.", "Energies are from the Fermi level, and states are counted down to −17 eV. A shell may have gaps between its marks, so its centre is a mean and needn't be a level. Weight in a distant band can pull a mark far out, and the centre too.", "Densities of states are of both spins, and are converged to about 5%, except beside narrow peaks and in dips. Those at the Fermi level are averaged over about 0.1 eV, so beside a steep edge they take in its tail.", "The rest of the states lies in shells that aren't named, such as most elements' outer s, or in no orbital, as between the atoms. Most metals' empty p shells aren't projected on, so their neighbours' counts and shares take in part of that weight.", "The d shell of Y is wide enough to take in part of the neighbours' states, so its weight in the filled states and at the Fermi level can be too high."], "values": {"filled_shells": {"Y 4d": {"electrons_per_atom": 2.2, "centre_eV": -2.38, "lower_mark_eV": -6.8, "upper_mark_eV": -0.5}, "Al 3p": {"electrons_per_atom": 2.1, "centre_eV": -3.99, "lower_mark_eV": -9.1, "upper_mark_eV": -1.2}, "Si 3p": {"electrons_per_atom": 3.0, "centre_eV": -2.98, "lower_mark_eV": -6.1, "upper_mark_eV": -0.9}}, "states_at_the_fermi_level_per_eV_per_atom": 0.28, "mean_states_per_eV_per_atom_in_ranges_from_the_fermi_level": {"−1.5 to 0 eV": 0.44, "−0.3 to 0 eV": 0.3, "0 to 0.3 eV": 0.25, "0 to 1.5 eV": 0.41}, "shares_at_the_fermi_level_percent": {"Y 4d": 47, "Si 3p": 27, "Al 3p": 11, "the rest": 14}, "states_at_the_fermi_level_per_eV_per_atom_of_its_element": {"Y 4d": 0.4, "Al 3p": 0.095, "Si 3p": 0.23}}, "structure": {"cell": {"a": 3.986, "b": 10.328, "c": 5.709}, "sites": [["Y", "4c", 0, 0.3052, 0.25], ["Al", "4a", 0, 0, 0], ["Si", "4c", 0, 0.5985, 0.25]], "relaxed_in": "r²SCAN", "starting_structure": "a measured one from the Crystallography Open Database"}, "ground_state": {"method": "r²SCAN", "program": "our DFT code", "energy_above_hull_meV_per_atom": 0, "magnetic_order": "none"}, "notes_on_the_results": {"notes": ["Within 1.5 eV of the Fermi level the density of states, per eV and atom and averaged over about 0.1 eV, is highest (0.77) at the lower end of that range. Within 1.5 eV of the Fermi level it is lowest (0.21) at +0.35 eV."]}, "run_times": {"this_property": ["Our DFT code, r²SCAN single point with density of states (6 atoms, 600 k-points, 3,888-point k-mesh for the density of states): 14 s on 16 vCPUs (Intel Xeon)."]}}